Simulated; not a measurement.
{"property": "how strain changes a hop's barrier", "host": "silicon", "formula": "Si", "defect": "an interstitial Zn", "symbol": "Zn_i", "method": "Plane-wave PAW DFT, in a supercell of 256 sites with one k-point away from Γ, Gaussian smearing of 0.01 eV and no symmetry, at 0 K and without vibrations, dispersion or spin–orbit coupling. The starts are the lowest form and the highest saddle of the lowest path for long-range travel that a search with elastic bands had found in r²SCAN, without strain and with an older build. r²SCAN relaxed the atoms to 0.005 eV/Å without strain, and to 0.01 at each strain of the series. The saddle, to twice those forces, came from a minimum-mode search that tested its curvature and order once but not its ends, and was mostly followed by relaxations across that mode and our own Newton steps along it. HSE06 and PBEsol each moved the atoms again, without strain. Each method has its own lattice and elastic constants, and its cutoff's middle is 450 eV in r²SCAN, 390 eV in HSE06 and 390 eV in PBEsol. Each relaxed cell was searched for lower electronic states. A strained one starts from the unstrained structure and magnetic order, so another form may come lower under strain. Dipoles come from the stress less the perfect supercell's, averaged over the defect's own symmetry. Charged formation energies have Kumagai and Oba's correction, with r²SCAN's static permittivity and its slope in the strain. Their dipoles take the band edge's own slope, in place of the program's estimated offset. A barrier is a plain difference of energies.", "known_error": "This kind missed its check against measurements. The main methods missed five measured migration volumes, all small, by 93% of their mean size on average. Only one was in a host with a gap, germanium, where r²SCAN has the right sign but over twice the size. No saddle's anisotropy was checked. A migration volume can depend on the supercell's size, mostly in oxides and Ge. In r²SCAN a larger supercell changed 13 of 77 migration volumes by over 10% and 0.5 Å³, with a median of 19% among those. Ten of them were among the 32 in oxides, and two among the five in Ge.", "definitions": "Strain and stress are positive in tension. The conventional cell's a lies along x and its b in the plane of x and y, and tensors are listed as xx, yy, zz, yz, xz and xy. The elastic dipole is minus the formation energy's slope in the strain, with the atoms' chemical potentials fixed. The relaxation volume is that energy's slope in the pressure, where 1 Å³ is 6.24 meV/GPa. It's the crystal's change of volume at a fixed number of sites. An atom's listed neighbours are only its nearest, and may leave out bonds that are over about a tenth longer. A charged defect's values depend on where its electrons go, and have the Fermi level tied to the valence band's top unless they name the conduction band. Where a strain splits either edge, dipoles and slopes take its mean. The barrier is the saddle's energy over the lowest form's, which needn't lie beside it, and leaves out the defect's formation. The migration dipole is the saddle's less the mean over the lowest form's orientations, and a positive migration volume means that pressure raises the barrier. Under biaxial strain the crystal is a film on the named plane with a free face, and under uniaxial stress a bar along the named direction with free sides, both by linear elasticity. Slopes are for the printed orientation under each equivalent plane or direction. The series takes at each sign the one that lowers the energy most, as if the defect could turn, and does so for the form and the saddle separately, so it gives the easiest copy of this hop, which needn't be enough for long-range travel. The barrier's slopes hold only while a strain splits the lowest form's orientations by less than kT.", "notes": ["This charge needn't be the stable one at a given Fermi level."], "host_crystal": {"space_group": "Fd-3m", "a_b_c_Å": {"r²SCAN": [5.444, 5.444, 5.444], "HSE06": [5.439, 5.439, 5.439], "PBEsol": [5.432, 5.432, 5.432]}, "volume_per_atom_Å3": {"r²SCAN": 20.17, "HSE06": 20.11, "PBEsol": 20.04}, "bulk_modulus_GPa": {"r²SCAN": 97, "HSE06": 98, "PBEsol": 94}, "elastic_constants_in_r²SCAN_GPa": {"C11": 168, "C12": 61, "C44": 81}, "band_gap_eV": {"r²SCAN": 0.77, "HSE06": 1.14, "PBEsol": 0.47}, "gap_under_pressure_meV_per_GPa": {"r²SCAN": -17.7, "HSE06": -17.8, "PBEsol": -18.8}}, "lowest_form": {"charge": 2, "net_spin_μB": 0, "structure_in_r²SCAN": {"point_group_within_0.04_Å": "-43m", "in_words": "One Zn lies between the sites, with 4 Si at 2.46 Å and 6 Si at 2.77 Å.", "nearest_atoms_Å": ["Zn 0.00 0.00 0.00", "Si -1.42 -1.42 1.42", "Si 1.42 1.42 1.42", "Si 1.42 -1.42 -1.42", "Si -1.42 1.42 -1.42", "Si 0.00 0.00 -2.77", "Si 0.00 -2.77 0.00", "Si 2.77 0.00 0.00", "Si -2.77 0.00 0.00", "Si 0.00 2.77 0.00", "Si 0.00 0.00 2.77"]}, "Bader_charges_and_volumes_in_r²SCAN": "Zn +0.56 e and 12.1 Å³", "elastic_dipole_eV": {"r²SCAN": [6.4, 6.4, 6.4, 0.0, 0.0, 0.0], "HSE06": [6.8, 6.8, 6.8, 0.0, 0.0, 0.0], "PBEsol": [6.2, 6.2, 6.2, 0.0, 0.0, 0.0]}, "relaxation_volume_Å3": {"r²SCAN": 10.6, "HSE06": 11.1, "PBEsol": 10.6}, "relaxation_volume_with_the_Fermi_level_at_the_conduction_band_Å3": {"r²SCAN": 4.9, "HSE06": 5.4, "PBEsol": 4.6}}, "saddle": {"charge": 2, "net_spin_μB": 0, "structure_in_r²SCAN": {"point_group_within_0.04_Å": "-3m", "in_words": "One Zn lies between the sites, with 6 Si at 2.40 to 2.41 Å.", "nearest_atoms_Å": ["Zn 0.00 0.00 0.00", "Si -2.18 -0.72 -0.73", "Si 0.72 2.18 -0.73", "Si -0.73 0.73 -2.18", "Si 0.73 -0.73 2.18", "Si -0.72 -2.18 0.73", "Si 2.18 0.72 0.73"]}, "Bader_charges_and_volumes_in_r²SCAN": "Zn +0.34 e and 13.3 Å³", "elastic_dipole_eV": {"r²SCAN": [8.7, 8.7, 8.7, -0.6, 0.6, 0.6], "HSE06": [9.0, 9.0, 9.0, -0.8, 0.8, 0.8], "PBEsol": [8.3, 8.3, 8.3, -0.6, 0.6, 0.6]}, "relaxation_volume_Å3": {"r²SCAN": 14.4, "HSE06": 14.7, "PBEsol": 14.2}, "relaxation_volume_with_the_Fermi_level_at_the_conduction_band_Å3": {"r²SCAN": 8.7, "HSE06": 9.0, "PBEsol": 8.2}}, "hop": {"largest_moves_between_its_ends": "Zn by (1.4, -1.4, -1.4) Å", "barrier_eV": {"r²SCAN": 0.35, "HSE06": 0.42, "PBEsol": 0.39}, "migration_dipole_eV": {"r²SCAN": [2.3, 2.3, 2.3, -0.6, 0.6, 0.6], "HSE06": [2.2, 2.2, 2.2, -0.8, 0.8, 0.8], "PBEsol": [2.1, 2.1, 2.1, -0.6, 0.6, 0.6]}, "migration_volume_Å3": {"r²SCAN": 3.8, "HSE06": 3.6, "PBEsol": 3.5}, "slopes_of_the_barrier": {"meV_per_%_of_biaxial_strain": {"(0 0 1), (0 1 0), (1 0 0)": {"r²SCAN": -29, "HSE06": -28, "PBEsol": -25}}, "meV_per_%_of_strain_under_uniaxial_stress": {"[1 1 0], [1 0 1], [0 1 -1]": {"r²SCAN": -20, "HSE06": -22, "PBEsol": -19}, "[1 -1 0], [1 0 -1], [0 1 1]": {"r²SCAN": -7, "HSE06": -5, "PBEsol": -5}}}, "classical_rates_with_an_assumed_prefactor_of_1e13_per_s": {"at_400_°C": {"log10_of_hops_per_s": {"r²SCAN": 10.4, "HSE06": 9.9, "PBEsol": 10.1}, "factor_at_1_GPa_of_pressure": {"r²SCAN": 0.67, "HSE06": 0.68, "PBEsol": 0.68}, "range_of_the_methods_in_decades": 0.5}, "at_1000_°C": {"log10_of_hops_per_s": {"r²SCAN": 11.6, "HSE06": 11.3, "PBEsol": 11.4}, "factor_at_1_GPa_of_pressure": {"r²SCAN": 0.81, "HSE06": 0.81, "PBEsol": 0.82}, "range_of_the_methods_in_decades": 0.3}}}, "agreement_of_the_methods": "Each of the defect's volumes and slopes has 3 methods. Of the 7 that aren't close to zero, they agree on every sign, and their range is a median 9% of the largest size.", "series_in_r²SCAN": {"hydrostatic_pressure": {"volume_change_%": [-1.5, 0.0, 1.5], "pressure_GPa": [1.5, 0.0, -1.4], "lowest_form": {"mean_distance_from_Zn_to_its_4_nearest_Si_Å": [2.452, 2.461, 2.47]}, "saddle": {"mean_distance_from_Zn_to_its_6_nearest_Si_Å": [2.395, 2.405, 2.415]}, "barrier_eV": [0.388, 0.353, 0.319]}, "biaxial_strain_on_(0 0 1)_unless_another_is_named": {"strain_%": [-2.0, -1.0, 0.0, 1.0, 2.0], "stress_GPa": [-3.91, -1.9, 0.0, 1.78, 3.46], "volume_change_per_unit_strain": 1.27, "lowest_form": {"mean_distance_from_Zn_to_its_4_nearest_Si_Å": [2.446, 2.453, 2.461, 2.469, 2.477]}, "saddle": {"mean_distance_from_Zn_to_its_6_nearest_Si_Å": [2.389, 2.397, 2.405, 2.414, 2.422]}, "barrier_eV": [0.415, 0.383, 0.353, 0.325, 0.301]}, "uniaxial_stress_along_[1 1 0]_unless_another_is_named": {"strain_%": [-1.0, 0.0, 1.0], "stress_GPa": [-1.76, 0.0, 1.69], "volume_change_per_unit_strain": 0.59, "lowest_form": {"mean_distance_from_Zn_to_its_4_nearest_Si_Å": [2.458, 2.461, 2.465]}, "saddle": {"direction": ["[1 -1 0]", null, "[1 1 0]"], "mean_distance_from_Zn_to_its_6_nearest_Si_Å": [2.404, 2.405, 2.412]}, "barrier_eV": [0.36, 0.353, 0.334]}}, "run_times": ["r²SCAN relaxation and search for lower states of the perfect supercell, in the DFT code (256 atoms): 158 s on 16 vCPUs (AMD EPYC).", "r²SCAN relaxation and search for lower states, in the DFT code (257 atoms): 234 s on 16 vCPUs (AMD EPYC).", "r²SCAN relaxations and searches for lower states under strain of the perfect supercell, in the DFT code, 4 runs (256 atoms): 170 to 331 s each on 16 vCPUs (AMD EPYC).", "r²SCAN relaxations and searches for lower states under strain, in the DFT code (257 atoms): 1,243 s on 16 vCPUs (AMD EPYC).", "r²SCAN saddle search and search for lower states, in the DFT code (257 atoms): 671 s on 16 vCPUs (AMD EPYC).", "r²SCAN saddle searches and searches for lower states under strain, in the DFT code (257 atoms): 1,770 s on 16 vCPUs (AMD EPYC).", "HSE06 relaxation and search for lower states of the perfect supercell, in the DFT code (256 atoms): 30 s on one H200.", "HSE06 relaxation and search for lower states, in the DFT code (257 atoms): 40 s on one H200.", "HSE06 saddle search and search for lower states, in the DFT code (257 atoms): 37 s on one H200.", "PBEsol relaxation and search for lower states of the perfect supercell, in the DFT code (256 atoms): 60 s on 16 vCPUs (AMD EPYC).", "PBEsol relaxation and search for lower states, in the DFT code (257 atoms): 135 s on 16 vCPUs (AMD EPYC).", "PBEsol saddle search and search for lower states, in the DFT code (257 atoms): 114 s on 16 vCPUs (AMD EPYC)."]}